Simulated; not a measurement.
{"formula": "YCuGe", "space_group": "P6_3/mmc", "property": "band gap", "method": {"name": "HSE06, without phonons or spin–orbit coupling", "program": "dft", "known_error": "In our tests HSE06 closed several narrow gaps, of up to 0.3 eV, and an optical one of 0.75 eV. A zero can also be false where the real crystal has a lower symmetry."}, "caution": "The crystal's structure or ground state is in some doubt; see the notes after the results.", "structure": {"cell": {"a": 4.181, "c": 7.581}, "sites": [["Y", "2a", 0, 0, 0], ["Cu", "2c", "1/3", "2/3", 0.25], ["Ge", "2d", "1/3", "2/3", 0.75]], "relaxed_in": "r²SCAN", "starting_structure": "a calculated one from the Open Quantum Materials Database"}, "values": {"band_gap_eV": 0.0}, "ground_state": {"method": "r²SCAN", "program": "dft", "energy_above_hull_meV_per_atom": 0, "band_gap_eV": 0.0, "magnetic_order": "none"}, "notes_on_the_results": {"notes": ["The remaining notes are on the crystal's structure and ground state.", "Learned potentials relaxed some other structures of this formula and put them higher, and DFT didn't calculate them, so one may still be lower."]}, "run_times": {"this_property": ["HSE06 single point with band energies (6 atoms, 196 k-points, bands at 3 k-points): 22 s on 16 vCPUs (AMD EPYC)."]}}